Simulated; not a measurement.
{"formula": "Ba2SiTe4", "space_group": "P2_1/m", "property": "spin–orbit splittings at the band edges", "method": {"name": "r²SCAN with spin–orbit coupling", "program": "dft", "known_error": "In our tests on 11 semiconductors with no atom heavier than tellurium, r²SCAN's split-off energies were typically 5% under the measured ones (in Carrier and Wei, arXiv:cond-mat/0403409), while its gaps are usually too narrow, and its spin splittings have had only one test against measurement (Sakano et al., arXiv:1205.3005)."}, "notes": ["The bands, and so the gap, were made self-consistent with spin–orbit coupling, with no atom moved.", "The crystal has an inversion, which with time reversal keeps every level twofold, so no band's spins are split.", "Coordinates of k are in the reciprocal axes of the conventional cell.", "The remaining notes are on the crystal's structure and ground state.", "The gap in r²SCAN+rVV10 is typically 20 to 30% too narrow, by our tests.", "With spin–orbit coupling a gap in r²SCAN+rVV10 is usually too narrow, so it needn't be nearer the real one than the gap without."], "caution": "The crystal's structure or ground state is in some doubt; see the notes after the results.", "structure": {"cell": {"a": 7.491, "b": 7.601, "c": 9.634, "beta": 108.84}, "sites": [["Ba", "2e", 0.2176, 0.25, 0.0497], ["Ba", "2e", 0.2785, 0.25, 0.575], ["Si", "2e", 0.7911, 0.25, 0.2077], ["Te", "2e", 0.5924, 0.25, 0.3738], ["Te", "2e", 0.6257, 0.25, 0.9354], ["Te", "4f", 0.0093, 0.5076, 0.2702]], "relaxed_in": "r²SCAN+rVV10", "starting_structure": "a calculated one from the Materials Project"}, "values": {"r²SCAN_gap_without_the_coupling_eV": 1.44, "r²SCAN_gap_with_the_coupling_eV": 1.3, "valence_top_at": "Γ", "conduction_bottom_at": "zone-boundary point k = (0.5, 0, 0)", "valence_spin_splitting_meV": 0, "valence_spin_splitting_coefficient_α_eV_Å": 0, "conduction_spin_splitting_meV": 0, "conduction_spin_splitting_coefficient_α_eV_Å": 0}, "ground_state": {"method": "r²SCAN+rVV10", "program": "dft", "energy_above_hull_meV_per_atom": 3, "magnetic_order": "none"}, "notes_on_the_results": {"notes": ["Without the coupling, neither edge is a threefold level that lies clear of the other bands, so no split-off energy is given.", "The remaining notes are on the crystal's structure and ground state.", "Learned potentials relaxed some other structures of this formula and put them higher, and DFT didn't calculate them, so one may still be lower."]}, "run_times": {"this_property": ["r²SCAN single point, 2 runs (14 atoms): 10 s (3×3×3 k-mesh) and 87 s (72 k-points) on 4 vCPUs.", "r²SCAN single point with band energies, 2 runs (14 atoms, 3×3×3 k-mesh): 12 s (bands at 10 k-points) and 41 s (bands at 55 k-points) on 4 vCPUs.", "r²SCAN+SOC single point with band energies (14 atoms, 3×3×3 k-mesh, with a search for the band edges over many further k-points): 30 s on 16 vCPUs (AMD EPYC).", "Together these used 18 vCPU-minutes."]}}